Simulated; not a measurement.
{"formula": "SrSnSiO5", "space_group": "C2/c", "property": "surface energy and band edges", "of": {"face": "(1 0 0)", "termination": "O, with O at 0.50 Å and SrSnSiO at 1.12 Å beneath it as cut"}, "method": {"name": "r²SCAN on a slab, with HSE06 for the band edges that are marked so", "program": "dft", "known_error": "In our tests on ten faces, ionisation energies were on average 0.4 eV off in HSE06 and 0.8 in r²SCAN, and up to 1.1 and 1.7 too low (MgO), and seven faces' affinities 0.3 and 0.4 eV off on average, and up to 0.9 and 1.2; the surface energy is untested."}, "notes": ["The band edges are the crystal's own, and leave out the face's states in the gap.", "The cut breaks 6.0 Sn–O (2.13 Å) and 6.0 Sr–O (2.55 Å) bonds per nm², for the two new faces together.", "The slab is bare and stoichiometric. A learned potential (PET-OMat) chose its cut and starting positions, from which r²SCAN relaxed it, with its middle held. A reconstruction may have been missed.", "The values leave out spin–orbit coupling.", "The remaining notes are on the crystal's structure and ground state.", "The gap in r²SCAN is typically 20 to 30% too narrow, by our tests."], "structure": {"cell": {"a": 6.823, "b": 9.149, "c": 7.228, "beta": 113.55}, "sites": [["Sr", "4e", 0, 0.3383, 0.25], ["Sn", "4a", 0, 0, 0], ["Si", "4e", 0, 0.686, 0.25], ["O", "4e", 0, 0.079, 0.25], ["O", "8f", 0.1, 0.2109, 0.6223], ["O", "8f", 0.1796, 0.4239, 0.9085]], "relaxed_in": "r²SCAN", "starting_structure": "a calculated one from the Alexandria database", "slab": {"atoms": 96, "thickness_A": 18.8, "surface_cell": {"a": 7.23, "b": 9.15, "gamma": 90.0}}}, "values": {"surface_energy_J_per_m2": 0.67, "ionisation_energy_eV": 6.91, "electron_affinity_eV": 2.91, "ionisation_energy_hse06_eV": 7.69, "electron_affinity_hse06_eV": 2.62, "gap_at_face_eV": 2.9, "filled_surface_states_above_valence_top_eV": 0.47, "empty_surface_states_below_conduction_bottom_eV": 0.63, "tensile_surface_stress_averaged_over_directions_N_per_m": 2.3, "outer_atoms_move_out_from_slab_middle_A": {"O": -0.16}}, "ground_state": {"method": "r²SCAN", "program": "dft", "energy_above_hull_meV_per_atom": 7, "magnetic_order": "none"}, "run_times": {"this_property": ["The learned potential PET-OMat, first guess at the structure, which DFT may not use (16 atoms): 11 s on 4 vCPUs (AMD EPYC).", "The learned potential PET-OMat, screening and relaxations of candidate slabs, 3 runs (at most 128 atoms): from 2.5 min (1 face) to 14 min (15 faces) on 16 vCPUs (AMD EPYC), summing to 20 min.", "r²SCAN relaxation in a fixed cell, 6 runs (cell with vacuum): from 23 s (64 atoms, 6 k-points, 5 steps) to 1.7 min (144 atoms, 4 k-points, 9 steps) on 16 vCPUs (AMD EPYC), summing to 5.2 min.", "r²SCAN single point, 9 runs (cell with vacuum): from 11 s (64 atoms, 4 k-points) to 58 s (144 atoms, 6 k-points) on 16 vCPUs (AMD EPYC), summing to 3.9 min.", "r²SCAN single point, 3 runs (16 atoms): from 10 s (72 k-points) to 19 s (84 k-points) on 4 vCPUs (AMD EPYC), summing to 42 s.", "r²SCAN single point with band energies, 3 runs (cell with vacuum): from 57 s (96 atoms, 9 k-points, bands at 14 k-points) to 1.8 min (144 atoms, 6 k-points, bands at 12 k-points) on 16 vCPUs (AMD EPYC), summing to 3.8 min.", "r²SCAN single point with band energies, 2 runs (16 atoms, bands at 1 k-point): 6 s (30 k-points) and 6 s (45 k-points) on 4 vCPUs (AMD EPYC).", "HSE06 single point with band energies (16 atoms, 30 k-points, bands at 2 k-points): 13 s on 16 vCPUs (AMD EPYC).", "HSE06 single point, 3 runs (cell with vacuum): from 79 s (96 atoms, 2 k-points) to 1.7 min (64 atoms, 4 k-points) on 16 vCPUs (AMD EPYC), summing to 4.5 min.", "Together these used 10 vCPU-hours.", "These runs were for 3 cuts of its faces together."]}}